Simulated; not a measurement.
{"formula": "Y3BiO7", "space_group": "Cmcm", "property": "lattice thermal conductivity", "of": {"temperature_K": 600}, "method": {"name": "the phonons' Boltzmann equation with three-phonon, four-phonon and isotope scattering, and wave-like tunnelling between branches, on forces from r²SCAN", "program": "The DFT code, phono3py 4.13 and FourPhonon 1.3, with our own scripts for the force constants", "known_error": "In our tests near 300 K, some in PBEsol, crystals that were too anharmonic for this method or had imaginary modes came out at 0.3 to 4 times the measured value."}, "notes": ["The crystal is taken as perfectly ordered, and any mixing of its elements on one kind of site, as in a solid solution, would usually lower the conductivity, and greatly if their masses differ widely.", "An element's sites are numbered in the order in which the structure lists them.", "Wavevectors q are in the reciprocal axes of the conventional cell. After ≡ comes the shortest equivalent one.", "The vibrations are calculated without spin–orbit coupling, which can shift them with such heavy atoms.", "The remaining notes are on the crystal's structure and ground state.", "The gap in r²SCAN is typically 20 to 30% too narrow, by our tests."], "caution": "Some of these results are doubtful; see the notes after them.", "values": {"conductivity_W_per_m_K": null}, "structure": {"cell": {"a": 7.518, "b": 10.638, "c": 7.605}, "sites": [["Y", "4a", 0, 0, 0], ["Y", "8g", 0.2339, 0.2644, 0.25], ["Bi", "4b", 0, 0.5, 0], ["O", "4c", 0, 0.1372, 0.25], ["O", "4c", 0, 0.4169, 0.25], ["O", "4c", 0, 0.8689, 0.25], ["O", "16h", 0.2073, 0.3736, 0.53]], "relaxed_in": "r²SCAN", "starting_structure": "a calculated one from the Alexandria database"}, "ground_state": {"method": "r²SCAN", "program": "dft", "energy_above_hull_meV_per_atom": 11, "magnetic_order": "none"}, "notes_on_the_results": {"notes": ["The conductivity isn't settled, since at 600 K the calculated widths of its phonons are on average 13.7% of their frequencies, and we trust this perturbation theory only up to 8%. The fitted force constants give no imaginary phonon.", "The solution itself came to 1.67 W/(m K), as a mean over directions. That and the figures below may be far off, and count as no values. In our tests, crystals that were too anharmonic mostly came out at 0.4 to 0.9 times their measured conductivities, but CuI at 4 times. The force constants were fitted to the forces in 64 randomly displaced supercells, with Born charges found by perturbation theory with r²SCAN.", "By direction, the solution came to 1.60 W/(m K) along a, 1.45 along b and 1.96 along c.", "The heat capacity is 2.82 MJ/(m³ K). In displacements as large as classical thermal motion's, the cubic forces are 20% of the harmonic ones. The strongest bonds set that figure, which says little of a loosely held atom. Over all the modes, most of which carry little heat, the phonons' widths are on average 13.7% of their frequencies. Four-phonon collisions make 23% of the scattering of those that carry the heat.", "Half of the heat is carried by phonons below 56 cm⁻¹, and nine tenths below 374, in a spectrum that reaches 717. Half is carried by free paths of over 12 nm, in modes that hold 0.36% of the heat capacity. Half is carried by phonons that are faster than 3.2 km/s, and half by those that live longer than 3.1 ps. These medians follow whichever modes still carry the heat, so more scattering can raise them.", "By frequency, in steps of 100 cm⁻¹ from zero, the shares of the heat are 74, 10, 4, 3, 2 and 3%, with 4% above 600. By branch, counted from the lowest at each wavevector, the first 6 carry 24, 34, 14, 1, 0 and 1%, and the other 60 together 26%.", "These are the 8 modes with the largest shares of the heat on this mesh of 250 wavevectors, each with its number of equivalent wavevectors, its frequency, speed and lifetime, and their joint share: branch 2 at q = (0, 0, 1/5), ×2, 32 cm⁻¹, 3.5 km/s, 28 ps, 7.8%; branch 3 at q = (0, 0, 1/5), ×2, 56 cm⁻¹, 6.2 km/s, 6.7 ps, 6.0%; branch 1 at q = (0, 1/5, 1/5), ×4, 37 cm⁻¹, 3.2 km/s, 12 ps, 4.3%; branch 2 at q = (1/5, 0, 0), ×2, 32 cm⁻¹, 3.4 km/s, 15 ps, 4.1%; branch 2 at q = (0, 1/5, 1/5), ×4, 38 cm⁻¹, 3.3 km/s, 8.5 ps, 3.3%; branch 1 at q = (1/5, 1/5, 0), ×4, 39 cm⁻¹, 3.3 km/s, 8.0 ps, 3.1%; branch 2 at q = (0, 1/5, 0), ×2, 22 cm⁻¹, 3.5 km/s, 17 ps, 2.9%; branch 1 at q = (1/5, 1/5, 1/5), ×8, 47 cm⁻¹, 3.2 km/s, 3.8 ps, 2.6%. The modes nearest Γ also stand for the longer waves that the mesh misses, so their shares, and those of the lowest frequencies, depend on the mesh. The four-phonon rates are sampled at random, so the lifetime and share of a mode that is scattered mostly that way can be far off.", "It would be 33% higher without four-phonon scattering, the same with one isotope of each element, and the same by relaxation times. Tunnelling between modes gives 41% of it, or 0.68 W/(m K), which is left out of the shares of the heat above. Our own correction for the longest sound waves, which phono3py's mesh samples poorly, gives 12% of the conductivity. In grains of 100 nm, whose walls scatter every phonon, it is 1.49 W/(m K), or 89% as much. Of the heat in those grains, tunnelling aside, half is carried below 61 cm⁻¹ and nine tenths below 424, and the lowest three branches carry 66%. With the bulk crystal's tunnelling, the conductivity within such a grain is 1.47 W/(m K) along a, 1.33 along b and 1.66 along c. Tunnelling isn't calculated again for the mean values without four-phonon scattering, with one isotope of each element and in grains, but is held at 0.68 W/(m K).", "By the fitted force constants, the lowest optical mode at Γ is 74 cm⁻¹, moving the atoms mostly along a, with 90% of its kinetic energy on Y (76% on Y1 and 15% on Y2); and the lowest mode of the waves that double the cell, at the zone-boundary point q = (1, 0, 0) ≡ (0, 1, 0), is 58 cm⁻¹, with 54% of its kinetic energy on O (44% on O4) and 46% on Y (46% on Y2).", "At 600 K its phonons are strongly damped. Heat then also shifts their frequencies, which is left out, and can change the value by a third or more.", "A separate calculation of its harmonic spectrum, by frozen waves, found no imaginary mode at its own wavevectors.", "The remaining notes are on the crystal's structure and ground state.", "The crystal lies 11 meV per atom above another structure of this formula, one built by analogy with a form of Tb₃SbO₇, in space group P-1."]}, "run_times": {"this_property": ["Drawing of randomly displaced supercells: 2 s on 4 vCPUs (Intel Xeon).", "r²SCAN single point, 68 runs: from 13 s (66 atoms, 2×2×2 k-mesh) to 72 s (110 atoms, 18 k-points) on 16 vCPUs, summing to 29 min.", "r²SCAN DFPT permittivity and Born charges with their ground state (22 atoms, 48 k-points, further k-points of its own for the field's response): 32 s on 16 vCPUs (AMD EPYC).", "phono3py and FourPhonon, phonon Boltzmann transport with three-phonon scattering and randomly sampled four-phonon processes, after a fit of force constants to given forces (22 atoms, 250 three-phonon q-points): 4.5 min on 16 vCPUs (Intel Xeon).", "Together these used 9.1 vCPU-hours."]}}